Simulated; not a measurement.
{"formula": "CaNi5In", "space_group": "R-3m", "property": "magnetic moments under pressure", "method": {"name": "r²SCAN, from cells of slightly less and more volume with the shape and atoms relaxed, at 0 K", "program": "dft", "known_error": "In our tests of r²SCAN on three strongly magnetic metals, the net moment's fall with pressure was within 12% of the measured one in two of them, but three times too small in YFe₂, and in 29 crystals whose d ln m/d ln V was 1 or more, another meta-GGA found no magnetic order in half, and typically differed by a factor of two in the rest."}, "notes": ["The remaining notes are on the crystal's structure and ground state.", "r²SCAN can give a metal moments that are too large, or that the real one lacks, and can choose the wrong order."], "caution": "The crystal's structure or ground state is in some doubt; see the notes after the results.", "structure": {"cell": {"a": 4.831, "c": 29.422}, "sites": [["Ca", "3a", 0, 0, 0], ["Ca", "3b", 0, 0, 0.5], ["Ni", "6c", 0, 0, 0.1662], ["Ni", "6c", 0, 0, 0.3004], ["Ni", "18h", 0.1658, 0.8342, 0.9005], ["In", "6c", 0, 0, 0.389]], "relaxed_in": "r²SCAN", "starting_structure": "a calculated one, made by putting other elements into a structure from the Materials Project or the Crystallography Open Database and relaxing it with the learned potential PET-OMat"}, "values": {"log_moment_slope_with_log_volume": 2.13, "hydrostatic_bulk_modulus_GPa": 128}, "ground_state": {"method": "r²SCAN", "program": "dft", "energy_above_hull_meV_per_atom": 12, "magnetic_order": "antiferromagnetic", "kind_of_order_is_decided_in_this_method": false}, "notes_on_the_results": {"notes": ["With 2% less and more volume (steps of 0.02 in ln V), and the shape and atoms relaxed, in the same magnetic order, the pressure changes by +2.68 and −2.43 GPa, which is a bulk modulus of 128 GPa. Each 1% of volume changes a by 0.34% and c by 0.32%.", "The integral of the spin density's size, which is 0.30 μB per atom, changes by −4.12% when squeezed and by +4.38% when stretched, so d ln m/d ln V is 2.13.", "The remaining notes are on the crystal's structure and ground state.", "The magnetic order is undecided, since the lowest states are too close to rank with confidence."]}, "run_times": {"this_property": ["r²SCAN relaxation in a fixed cell, 5 runs (28 atoms, 200 k-points, spin-polarised): from 37 s to 85 s (both of those: 3 steps) on 16 vCPUs, summing to 4.0 min."]}}